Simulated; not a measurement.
{"material": "amorphous Ga₀.₈Al₀.₂O₀.₉₁N₀.₃₉ on 4H-SiC", "family": "amorphous insulators on GaN and silicon carbide", "design": {"channel": "4H-SiC", "host": "Ga", "guest": "Al", "share": 0.2, "nitrogen": 0.3}, "what": "one periodic stack of amorphous Ga₀.₈Al₀.₂O₀.₉₁N₀.₃₉ and 4H-SiC(0001), with two interfaces", "formula": "Al11Ga44C120H24N25O57Si120", "method": "Quenched from the melt with the learned potential PET-MAD, and partly relaxed in r²SCAN with the channel's inner planes held. The barriers use this stack's line-up, HSE06 edges for the channel, and dielectric-dependent PBE0 edges for the vibrating glass. The channel is two mirrored halves, whose backs are capped with hydrogen and face each other across a gap.", "check_against_measurements": {"summary": "Barriers for holes were compared with 18 photoemission values from three groups, mostly of simple oxides on GaN. A change of insulator within one group's values was 0.63 eV off, against 1.03 eV for predicting no change, but among the metal oxides alone it was hardly better than predicting no change. Barriers for electrons failed the same check (1.6 eV off, no better than no change), and oxynitrides, the interface's own dipole and the other properties are unchecked.", "properties": {"barrier for holes": {"bar": "missed, with an error in a change of 0.63 eV, where 0.5 was allowed and predicting no change gives 1.03", "least_change_taken_as_resolved": "0.65 eV"}}, "failed": {"barrier for electrons": "an error in a change of 1.63 eV, against a bar of 0.50 and 1.60 for predicting no change"}}, "known_limit": "Against 12 measured cases on GaN and SiC, ten of this method's conduction edges were within about 0.8 eV, as often high as low. MgO's was about 3 eV too low, and that of an oxide of Al and Ti 1.5 eV too high. So a change in the barrier for electrons between insulators was no better than predicting none.", "caveats": ["By our own rule, a cell is partly crystallised if its cations' strongest Bragg peak is over half a perfect crystal's. Glassy ones have 0.15 to 0.4 of it, and some lie between.", "The hybrid's gaps of these glasses can miss those of real films by about 2 eV either way. Silica's is 9.9 eV against a measured 8.9 (Afanas'ev and Stesmans, 2000), and MgO's barriers on GaN are 2.3 eV for holes and 0.1 for electrons, against a measured 1.2 and 2.8 (Supardan and colleagues, 2019)."], "quench_ps": 14.1, "partly_crystallised": false, "strongest_bragg_peak_of_the_cations": 0.333, "barriers_ev": {"electrons": -1.015, "holes": 1.788}, "r2scan_gap_at_one_k_point_ev": 1.417, "largest_force_left_ev_angstrom": 0.063, "structure_from_learned_potential": {"lattice_angstrom": [[9.228, 5.328, 0.0], [-9.228, 5.328, 0.0], [0.0, 0.0, 47.241]], "sites_fractional": [["Si", 0.0032, 0.5038, 0.5797], ["Si", 0.1676, 0.8366, 0.5819], ["Si", 0.0026, 0.0012, 0.5793], ["Si", 0.1712, 0.3355, 0.5818], ["Si", 0.3342, 0.6664, 0.5799], ["Si", 0.3397, 0.1674, 0.5808], ["Si", 0.5028, 0.5016, 0.5795], ["Si", 0.6645, 0.8315, 0.5801], ["Si", 0.5013, 0.9998, 0.5799], ["Si", 0.6673, 0.3343, 0.579], ["Si", 0.835, 0.6713, 0.5798], ["Si", 0.8356, 0.169, 0.5808], ["C", 0.1688, 0.67, 0.5674], ["C", 0.3351, 0.0004, 0.5671], ["C", 0.1709, 0.1686, 0.5672], ["C", 0.3356, 0.5014, 0.567], ["C", 0.5003, 0.8336, 0.5666], ["C", 0.5019, 0.3348, 0.5666], ["C", 0.6675, 0.6678, 0.5663], ["C", 0.833, 0.0003, 0.5677], ["C", 0.6679, 0.1674, 0.5668], ["C", 0.8346, 0.5022, 0.5669], ["C", 0.0021, 0.8345, 0.5664], ["C", 0.0031, 0.3353, 0.5674], ["Si", 0.167, 0.6675, 0.5271], ["Si", 0.3331, 0.9998, 0.5271], ["Si", 0.1676, 0.1672, 0.5272], ["Si", 0.3333, 0.4999, 0.527], ["Si", 0.4998, 0.8332, 0.5268], ["Si", 0.4999, 0.3333, 0.5267], ["Si", 0.6667, 0.667, 0.5266], ["Si", 0.8331, 0.0001, 0.5272], ["Si", 0.6668, 0.1667, 0.5268], ["Si", 0.8335, 0.5004, 0.5268], ["Si", 0.0007, 0.8335, 0.5268], ["Si", 0.0007, 0.3336, 0.5273], ["C", 0.1667, 0.5, 0.5136], ["C", 0.3333, 0.8333, 0.5136], ["C", 0.1667, 1.0, 0.5136], ["C", 0.3333, 0.3333, 0.5136], ["C", 0.5, 0.6667, 0.5136], ["C", 0.5, 0.1667, 0.5136], ["C", 0.6667, 0.5, 0.5136], ["C", 0.8333, 0.8333, 0.5136], ["C", 0.6667, 1.0, 0.5136], ["C", 0.8333, 0.3333, 0.5136], ["C", 0.0, 0.6667, 0.5136], ["C", 0.0, 0.1667, 0.5136], ["Si", 0.1667, 0.5, 0.4735], ["Si", 0.3333, 0.8333, 0.4735], ["Si", 0.1667, 1.0, 0.4735], ["Si", 0.3333, 0.3333, 0.4735], ["Si", 0.5, 0.6667, 0.4735], ["Si", 0.5, 0.1667, 0.4735], ["Si", 0.6667, 0.5, 0.4735], ["Si", 0.8333, 0.8333, 0.4735], ["Si", 0.6667, 1.0, 0.4735], ["Si", 0.8333, 0.3333, 0.4735], ["Si", 0.0, 0.6667, 0.4735], ["Si", 0.0, 0.1667, 0.4735], ["C", 0.1667, 0.6667, 0.4601], ["C", 0.3333, 0.0, 0.4601], ["C", 0.1667, 0.1667, 0.4601], ["C", 0.3333, 0.5, 0.4601], ["C", 0.5, 0.8333, 0.4601], ["C", 0.5, 0.3333, 0.4601], ["C", 0.6667, 0.6667, 0.4601], ["C", 0.8333, 0.0, 0.4601], ["C", 0.6667, 0.1667, 0.4601], ["C", 0.8333, 0.5, 0.4601], ["C", 0.0, 0.8333, 0.4601], ["C", 0.0, 0.3333, 0.4601], ["Si", 0.1667, 0.6667, 0.4202], ["Si", 0.3333, 0.0, 0.4202], ["Si", 0.1667, 0.1667, 0.4202], ["Si", 0.3333, 0.5, 0.4202], ["Si", 0.5, 0.8333, 0.4202], ["Si", 0.5, 0.3333, 0.4202], ["Si", 0.6667, 0.6667, 0.4202], ["Si", 0.8333, 0.0, 0.4202], ["Si", 0.6667, 0.1667, 0.4202], ["Si", 0.8333, 0.5, 0.4202], ["Si", 0.0, 0.8333, 0.4202], ["Si", 0.0, 0.3333, 0.4202], ["C", 1.0, 0.5, 0.407], ["C", 0.1667, 0.8333, 0.407], ["C", 0.0, 0.0, 0.407], ["C", 0.1667, 0.3333, 0.407], ["C", 0.3333, 0.6667, 0.407], ["C", 0.3333, 0.1667, 0.407], ["C", 0.5, 0.5, 0.407], ["C", 0.6667, 0.8333, 0.407], ["C", 0.5, 1.0, 0.407], ["C", 0.6667, 0.3333, 0.407], ["C", 0.8333, 0.6667, 0.407], ["C", 0.8333, 0.1667, 0.407], ["Si", 1.0, 0.5, 0.3669], ["Si", 0.1667, 0.8333, 0.3669], ["Si", 0.0, 0.0, 0.3669], ["Si", 0.1667, 0.3333, 0.3669], ["Si", 0.3333, 0.6667, 0.3669], ["Si", 0.3333, 0.1667, 0.3669], ["Si", 0.5, 0.5, 0.3669], ["Si", 0.6667, 0.8333, 0.3669], ["Si", 0.5, 1.0, 0.3669], ["Si", 0.6667, 0.3333, 0.3669], ["Si", 0.8333, 0.6667, 0.3669], ["Si", 0.8333, 0.1667, 0.3669], ["C", 0.1667, 0.6667, 0.3535], ["C", 0.3333, 0.0, 0.3535], ["C", 0.1667, 0.1667, 0.3535], ["C", 0.3333, 0.5, 0.3535], ["C", 0.5, 0.8333, 0.3535], ["C", 0.5, 0.3333, 0.3535], ["C", 0.6667, 0.6667, 0.3535], ["C", 0.8333, 0.0, 0.3535], ["C", 0.6667, 0.1667, 0.3535], ["C", 0.8333, 0.5, 0.3535], ["C", 0.0, 0.8333, 0.3535], ["C", 0.0, 0.3333, 0.3535], ["H", 0.1667, 0.6667, 0.3309], ["H", 0.3333, 0.0, 0.3309], ["H", 0.1667, 0.1667, 0.3309], ["H", 0.3333, 0.5, 0.3309], ["H", 0.5, 0.8333, 0.3309], ["H", 0.5, 0.3333, 0.3309], ["H", 0.6667, 0.6667, 0.3309], ["H", 0.8333, 0.0, 0.3309], ["H", 0.6667, 0.1667, 0.3309], ["H", 0.8333, 0.5, 0.3309], ["H", 0.0, 0.8333, 0.3309], ["H", 0.0, 0.3333, 0.3309], ["Si", 0.9983, 0.5068, 0.0005], ["Si", 0.1676, 0.8385, 0.9998], ["Si", 0.9955, 0.0001, 0.9979], ["Si", 0.1676, 0.3408, 0.9978], ["Si", 0.33, 0.6704, 0.999], ["Si", 0.3341, 0.1772, 0.9999], ["Si", 0.503, 0.5073, 0.004], ["Si", 0.6617, 0.8363, 0.9977], ["Si", 0.4999, 0.0075, 0.0008], ["Si", 0.669, 0.3383, 0.0004], ["Si", 0.8311, 0.6692, 0.9989], ["Si", 0.8344, 0.1688, 0.9989], ["C", 0.1671, 0.6709, 0.0133], ["C", 0.3334, 0.0076, 0.0129], ["C", 0.1639, 0.1713, 0.0116], ["C", 0.3307, 0.5044, 0.0133], ["C", 0.4968, 0.8363, 0.012], ["C", 0.5009, 0.3374, 0.0146], ["C", 0.6695, 0.6758, 0.0137], ["C", 0.8296, 0.0003, 0.0124], ["C", 0.6683, 0.1695, 0.0134], ["C", 0.8331, 0.5049, 0.0138], ["C", 0.9993, 0.8358, 0.0128], ["C", 0.0006, 0.3383, 0.0121], ["Si", 0.1668, 0.6673, 0.0533], ["Si", 0.3332, 0.0016, 0.0531], ["Si", 0.1659, 0.1675, 0.0525], ["Si", 0.3317, 0.5004, 0.0533], ["Si", 0.4997, 0.8336, 0.0529], ["Si", 0.5002, 0.3334, 0.0538], ["Si", 0.6685, 0.6695, 0.0534], ["Si", 0.8324, 0.9993, 0.0525], ["Si", 0.6673, 0.167, 0.0532], ["Si", 0.8333, 0.5011, 0.0533], ["Si", 0.9996, 0.8337, 0.0527], ["Si", 0.0002, 0.3338, 0.0527], ["C", 0.1667, 0.5, 0.0665], ["C", 0.3333, 0.8333, 0.0665], ["C", 0.1667, 1.0, 0.0665], ["C", 0.3333, 0.3333, 0.0665], ["C", 0.5, 0.6667, 0.0665], ["C", 0.5, 0.1667, 0.0665], ["C", 0.6667, 0.5, 0.0665], ["C", 0.8333, 0.8333, 0.0665], ["C", 0.6667, 1.0, 0.0665], ["C", 0.8333, 0.3333, 0.0665], ["C", 0.0, 0.6667, 0.0665], ["C", 0.0, 0.1667, 0.0665], ["Si", 0.1667, 0.5, 0.1066], ["Si", 0.3333, 0.8333, 0.1066], ["Si", 0.1667, 1.0, 0.1066], ["Si", 0.3333, 0.3333, 0.1066], ["Si", 0.5, 0.6667, 0.1066], ["Si", 0.5, 0.1667, 0.1066], ["Si", 0.6667, 0.5, 0.1066], ["Si", 0.8333, 0.8333, 0.1066], ["Si", 0.6667, 1.0, 0.1066], ["Si", 0.8333, 0.3333, 0.1066], ["Si", 0.0, 0.6667, 0.1066], ["Si", 0.0, 0.1667, 0.1066], ["C", 0.1667, 0.6667, 0.1199], ["C", 0.3333, 0.0, 0.1199], ["C", 0.1667, 0.1667, 0.1199], ["C", 0.3333, 0.5, 0.1199], ["C", 0.5, 0.8333, 0.1199], ["C", 0.5, 0.3333, 0.1199], ["C", 0.6667, 0.6667, 0.1199], ["C", 0.8333, 0.0, 0.1199], ["C", 0.6667, 0.1667, 0.1199], ["C", 0.8333, 0.5, 0.1199], ["C", 0.0, 0.8333, 0.1199], ["C", 0.0, 0.3333, 0.1199], ["Si", 0.1667, 0.6667, 0.1599], ["Si", 0.3333, 0.0, 0.1599], ["Si", 0.1667, 0.1667, 0.1599], ["Si", 0.3333, 0.5, 0.1599], ["Si", 0.5, 0.8333, 0.1599], ["Si", 0.5, 0.3333, 0.1599], ["Si", 0.6667, 0.6667, 0.1599], ["Si", 0.8333, 0.0, 0.1599], ["Si", 0.6667, 0.1667, 0.1599], ["Si", 0.8333, 0.5, 0.1599], ["Si", 0.0, 0.8333, 0.1599], ["Si", 0.0, 0.3333, 0.1599], ["C", 1.0, 0.5, 0.1731], ["C", 0.1667, 0.8333, 0.1731], ["C", 0.0, 0.0, 0.1731], ["C", 0.1667, 0.3333, 0.1731], ["C", 0.3333, 0.6667, 0.1731], ["C", 0.3333, 0.1667, 0.1731], ["C", 0.5, 0.5, 0.1731], ["C", 0.6667, 0.8333, 0.1731], ["C", 0.5, 1.0, 0.1731], ["C", 0.6667, 0.3333, 0.1731], ["C", 0.8333, 0.6667, 0.1731], ["C", 0.8333, 0.1667, 0.1731], ["Si", 1.0, 0.5, 0.2132], ["Si", 0.1667, 0.8333, 0.2132], ["Si", 0.0, 0.0, 0.2132], ["Si", 0.1667, 0.3333, 0.2132], ["Si", 0.3333, 0.6667, 0.2132], ["Si", 0.3333, 0.1667, 0.2132], ["Si", 0.5, 0.5, 0.2132], ["Si", 0.6667, 0.8333, 0.2132], ["Si", 0.5, 1.0, 0.2132], ["Si", 0.6667, 0.3333, 0.2132], ["Si", 0.8333, 0.6667, 0.2132], ["Si", 0.8333, 0.1667, 0.2132], ["C", 0.1667, 0.6667, 0.2265], ["C", 0.3333, 0.0, 0.2265], ["C", 0.1667, 0.1667, 0.2265], ["C", 0.3333, 0.5, 0.2265], ["C", 0.5, 0.8333, 0.2265], ["C", 0.5, 0.3333, 0.2265], ["C", 0.6667, 0.6667, 0.2265], ["C", 0.8333, 0.0, 0.2265], ["C", 0.6667, 0.1667, 0.2265], ["C", 0.8333, 0.5, 0.2265], ["C", 0.0, 0.8333, 0.2265], ["C", 0.0, 0.3333, 0.2265], ["H", 0.1667, 0.6667, 0.2492], ["H", 0.3333, 0.0, 0.2492], ["H", 0.1667, 0.1667, 0.2492], ["H", 0.3333, 0.5, 0.2492], ["H", 0.5, 0.8333, 0.2492], ["H", 0.5, 0.3333, 0.2492], ["H", 0.6667, 0.6667, 0.2492], ["H", 0.8333, 0.0, 0.2492], ["H", 0.6667, 0.1667, 0.2492], ["H", 0.8333, 0.5, 0.2492], ["H", 0.0, 0.8333, 0.2492], ["H", 0.0, 0.3333, 0.2492], ["O", 0.9444, 0.2926, 0.8703], ["Ga", 0.4809, 0.8546, 0.9444], ["O", 0.1675, 0.5195, 0.6615], ["Ga", 0.677, 0.0763, 0.8321], ["Ga", 0.5277, 0.1354, 0.7071], ["O", 0.5078, 0.5231, 0.9702], ["O", 0.991, 0.4394, 0.7904], ["O", 0.3608, 0.9984, 0.7301], ["N", 0.8137, 0.0295, 0.8507], ["N", 0.5026, 0.4985, 0.919], ["Ga", 0.8226, 0.9411, 0.9393], ["Ga", 0.1823, 0.1695, 0.6314], ["O", 0.8325, 0.6899, 0.6142], ["O", 0.9808, 0.5486, 0.8545], ["Ga", 0.4976, 0.8347, 0.6371], ["Ga", 0.0832, 0.088, 0.6937], ["Ga", 0.5887, 0.5835, 0.8519], ["N", 0.5519, 0.3163, 0.7172], ["Ga", 0.5127, 0.762, 0.6928], ["N", 0.4819, 0.1916, 0.91], ["O", 0.7656, 0.7742, 0.9156], ["O", 0.6216, 0.9269, 0.6693], ["O", 0.1465, 0.6132, 0.9059], ["O", 0.8316, 0.1792, 0.6153], ["Ga", 0.5549, 0.2923, 0.838], ["Ga", 0.5528, 0.3813, 0.8984], ["Ga", 0.864, 0.698, 0.8947], ["N", 0.1006, 0.2416, 0.8097], ["O", 0.3609, 0.3529, 0.6621], ["O", 0.6615, 0.0958, 0.7288], ["Ga", 0.8352, 0.3383, 0.6294], ["Ga", 0.02, 0.8645, 0.7878], ["Ga", 0.991, 0.2069, 0.8418], ["O", 0.9969, 0.5059, 0.6148], ["Ga", 0.1573, 0.6829, 0.6429], ["Ga", 0.5806, 0.5195, 0.7931], ["O", 0.1695, 0.8385, 0.9655], ["Ga", 0.8169, 0.4898, 0.9449], ["O", 0.5154, 0.5027, 0.6147], ["O", 0.0186, 0.7214, 0.8091], ["O", 0.4635, 0.1457, 0.6696], ["Al", 0.7346, 0.7824, 0.7467], ["Ga", 0.6938, 0.4719, 0.7356], ["O", 0.4981, 0.9888, 0.6148], ["Ga", 0.8607, 0.1697, 0.7222], ["O", 0.1247, 0.7044, 0.7425], ["O", 0.0906, 0.9405, 0.7154], ["Ga", 0.152, 0.3229, 0.7374], ["N", 0.1642, 0.8414, 0.6185], ["O", 0.9903, 0.3669, 0.9213], ["O", 0.3515, 0.2046, 0.9649], ["N", 0.7026, 0.4339, 0.8107], ["O", 0.926, 0.9459, 0.8062], ["O", 0.8382, 0.5971, 0.7093], ["O", 0.2107, 0.4798, 0.7604], ["Al", 0.5368, 0.0746, 0.8947], ["O", 0.5009, 0.9131, 0.8238], ["Ga", 0.3116, 0.4932, 0.6415], ["N", 0.2368, 0.2233, 0.7192], ["Al", 0.8334, 0.5446, 0.6734], ["Ga", 0.0329, 0.5008, 0.7513], ["O", 0.6663, 0.5029, 0.6581], ["Ga", 0.1546, 0.6832, 0.8357], ["N", 0.5972, 0.6875, 0.8171], ["Ga", 0.4073, 0.3152, 0.6966], ["O", 0.8268, 0.8209, 0.6591], ["O", 0.3348, 0.6627, 0.6151], ["N", 0.6735, 0.3354, 0.965], ["Ga", 0.4457, 0.737, 0.8082], ["O", 0.4873, 0.6515, 0.659], ["Al", 0.2361, 0.062, 0.738], ["N", 0.6389, 0.8254, 0.9591], ["O", 0.9984, 0.5208, 0.9655], ["N", 0.1775, 0.3585, 0.9594], ["O", 0.6349, 0.5905, 0.7553], ["O", 0.3775, 0.1412, 0.82], ["Ga", 0.9003, 0.0895, 0.7862], ["O", 0.4322, 0.8485, 0.7703], ["Ga", 0.0138, 0.8365, 0.9486], ["O", 0.3917, 0.3803, 0.7885], ["O", 0.6694, 0.3346, 0.6145], ["Ga", 0.86, 0.5924, 0.8328], ["Ga", 0.9981, 0.8446, 0.6386], ["Ga", 0.2634, 0.2019, 0.8019], ["Al", 0.9689, 0.4646, 0.8907], ["Ga", 0.1465, 0.5294, 0.9417], ["N", 0.8175, 0.5026, 0.9045], ["N", 0.2278, 0.8483, 0.8581], ["O", 0.7266, 0.9156, 0.7672], ["N", 0.2625, 0.6079, 0.82], ["O", 0.1342, 0.0355, 0.6607], ["N", 0.8231, 0.6635, 0.9617], ["Ga", 0.2134, 0.807, 0.8969], ["Ga", 0.3625, 0.3829, 0.9459], ["O", 0.9414, 0.0952, 0.914], ["N", 0.0113, 0.3729, 0.72], ["N", 0.4986, 0.3955, 0.8607], ["N", 0.9264, 0.1231, 0.6874], ["O", 0.3724, 0.7256, 0.7159], ["Ga", 0.6677, 0.6665, 0.6382], ["Ga", 0.7888, 0.8514, 0.8347], ["O", 0.9047, 0.7922, 0.7553], ["O", 0.0128, 0.0052, 0.6138], ["O", 0.9776, 0.1502, 0.7508], ["O", 0.8182, 0.4322, 0.7551], ["Al", 0.6404, 0.646, 0.943], ["Al", 0.9972, 0.2308, 0.9411], ["Ga", 0.1685, 0.4421, 0.7991], ["O", 0.6813, 0.0592, 0.9064], ["O", 0.4959, 0.0127, 0.9655], ["Al", 0.7853, 0.935, 0.6787], ["O", 0.8506, 0.3829, 0.6674], ["N", 0.9891, 0.9911, 0.9618], ["O", 0.3392, 0.8328, 0.6577], ["Al", 0.3232, 0.8139, 0.7395], ["O", 0.1838, 0.04, 0.7743], ["O", 0.4057, 0.892, 0.9113], ["Ga", 0.5116, 0.3371, 0.6384], ["Ga", 0.6152, 0.0067, 0.7666], ["Ga", 0.3502, 0.0021, 0.6395], ["O", 0.6425, 0.8129, 0.6149], ["Ga", 0.9946, 0.7516, 0.7255], ["Al", 0.8004, 0.3555, 0.7893], ["Ga", 0.3864, 0.9915, 0.8407], ["O", 0.0525, 0.823, 0.9102], ["O", 0.0016, 0.6894, 0.6624], ["O", 0.7008, 0.8163, 0.7108], ["N", 0.7467, 0.1544, 0.7937], ["Al", 0.8361, 0.1166, 0.8879], ["Ga", 0.0158, 0.377, 0.681], ["N", 0.8008, 0.7045, 0.8562], ["N", 0.1858, 0.3356, 0.6178], ["Ga", 0.511, 0.1894, 0.9477], ["N", 0.3559, 0.1695, 0.6177], ["O", 0.3237, 0.6784, 0.9627], ["O", 0.8501, 0.1628, 0.9647], ["N", 0.5753, 0.1397, 0.8558]]}, "structure_after_r2scan": {"lattice_angstrom": [[9.228, 5.328, 0.0], [-9.228, 5.328, 0.0], [0.0, 0.0, 47.241]], "sites_fractional": [["Si", 0.0025, 0.5011, 0.5795], ["Si", 0.1665, 0.8337, 0.5814], ["Si", 0.0015, 0.9986, 0.5797], ["Si", 0.1698, 0.3316, 0.5819], ["Si", 0.3332, 0.6639, 0.5797], ["Si", 0.3385, 0.1636, 0.5808], ["Si", 0.502, 0.4994, 0.5785], ["Si", 0.6636, 0.8292, 0.5803], ["Si", 0.5007, 0.9972, 0.5804], ["Si", 0.6676, 0.3321, 0.5789], ["Si", 0.8341, 0.6687, 0.5793], ["Si", 0.8347, 0.1668, 0.5809], ["C", 0.1681, 0.6674, 0.5672], ["C", 0.3347, 0.9976, 0.5671], ["C", 0.1697, 0.1655, 0.5673], ["C", 0.3343, 0.4987, 0.5669], ["C", 0.4998, 0.8315, 0.5668], ["C", 0.5012, 0.3321, 0.5666], ["C", 0.667, 0.6662, 0.5661], ["C", 0.8323, 0.9982, 0.5681], ["C", 0.667, 0.1649, 0.567], ["C", 0.8343, 0.5002, 0.5668], ["C", 0.0012, 0.8327, 0.5664], ["C", 0.0025, 0.333, 0.5674], ["Si", 0.1669, 0.667, 0.527], ["Si", 0.3332, 0.9993, 0.5271], ["Si", 0.1674, 0.1666, 0.5272], ["Si", 0.333, 0.4995, 0.5269], ["Si", 0.4998, 0.833, 0.5268], ["Si", 0.4998, 0.3327, 0.5266], ["Si", 0.6667, 0.6669, 0.5265], ["Si", 0.8329, 0.9997, 0.5273], ["Si", 0.6665, 0.1661, 0.5269], ["Si", 0.8335, 0.5001, 0.5267], ["Si", 0.0006, 0.8333, 0.5268], ["Si", 0.0007, 0.3331, 0.5272], ["C", 0.1667, 0.5, 0.5136], ["C", 0.3333, 0.8333, 0.5136], ["C", 0.1667, 1.0, 0.5136], ["C", 0.3333, 0.3333, 0.5136], ["C", 0.5, 0.6667, 0.5136], ["C", 0.5, 0.1667, 0.5136], ["C", 0.6667, 0.5, 0.5136], ["C", 0.8333, 0.8333, 0.5136], ["C", 0.6667, 1.0, 0.5136], ["C", 0.8333, 0.3333, 0.5136], ["C", 0.0, 0.6667, 0.5136], ["C", 0.0, 0.1667, 0.5136], ["Si", 0.1667, 0.5, 0.4735], ["Si", 0.3333, 0.8333, 0.4735], ["Si", 0.1667, 1.0, 0.4735], ["Si", 0.3333, 0.3333, 0.4735], ["Si", 0.5, 0.6667, 0.4735], ["Si", 0.5, 0.1667, 0.4735], ["Si", 0.6667, 0.5, 0.4735], ["Si", 0.8333, 0.8333, 0.4735], ["Si", 0.6667, 1.0, 0.4735], ["Si", 0.8333, 0.3333, 0.4735], ["Si", 0.0, 0.6667, 0.4735], ["Si", 0.0, 0.1667, 0.4735], ["C", 0.1667, 0.6667, 0.4601], ["C", 0.3333, 0.0, 0.4601], ["C", 0.1667, 0.1667, 0.4601], ["C", 0.3333, 0.5, 0.4601], ["C", 0.5, 0.8333, 0.4601], ["C", 0.5, 0.3333, 0.4601], ["C", 0.6667, 0.6667, 0.4601], ["C", 0.8333, 0.0, 0.4601], ["C", 0.6667, 0.1667, 0.4601], ["C", 0.8333, 0.5, 0.4601], ["C", 0.0, 0.8333, 0.4601], ["C", 0.0, 0.3333, 0.4601], ["Si", 0.1667, 0.6667, 0.4202], ["Si", 0.3333, 0.0, 0.4202], ["Si", 0.1667, 0.1667, 0.4202], ["Si", 0.3333, 0.5, 0.4202], ["Si", 0.5, 0.8333, 0.4202], ["Si", 0.5, 0.3333, 0.4202], ["Si", 0.6667, 0.6667, 0.4202], ["Si", 0.8333, 0.0, 0.4202], ["Si", 0.6667, 0.1667, 0.4202], ["Si", 0.8333, 0.5, 0.4202], ["Si", 0.0, 0.8333, 0.4202], ["Si", 0.0, 0.3333, 0.4202], ["C", 1.0, 0.5, 0.407], ["C", 0.1667, 0.8333, 0.407], ["C", 0.0, 0.0, 0.407], ["C", 0.1667, 0.3333, 0.407], ["C", 0.3333, 0.6667, 0.407], ["C", 0.3333, 0.1667, 0.407], ["C", 0.5, 0.5, 0.407], ["C", 0.6667, 0.8333, 0.407], ["C", 0.5, 1.0, 0.407], ["C", 0.6667, 0.3333, 0.407], ["C", 0.8333, 0.6667, 0.407], ["C", 0.8333, 0.1667, 0.407], ["Si", 1.0, 0.5, 0.3669], ["Si", 0.1667, 0.8333, 0.3669], ["Si", 0.0, 0.0, 0.3669], ["Si", 0.1667, 0.3333, 0.3669], ["Si", 0.3333, 0.6667, 0.3669], ["Si", 0.3333, 0.1667, 0.3669], ["Si", 0.5, 0.5, 0.3669], ["Si", 0.6667, 0.8333, 0.3669], ["Si", 0.5, 1.0, 0.3669], ["Si", 0.6667, 0.3333, 0.3669], ["Si", 0.8333, 0.6667, 0.3669], ["Si", 0.8333, 0.1667, 0.3669], ["C", 0.1667, 0.6667, 0.3535], ["C", 0.3333, 0.0, 0.3535], ["C", 0.1667, 0.1667, 0.3535], ["C", 0.3333, 0.5, 0.3535], ["C", 0.5, 0.8333, 0.3535], ["C", 0.5, 0.3333, 0.3535], ["C", 0.6667, 0.6667, 0.3535], ["C", 0.8333, 0.0, 0.3535], ["C", 0.6667, 0.1667, 0.3535], ["C", 0.8333, 0.5, 0.3535], ["C", 0.0, 0.8333, 0.3535], ["C", 0.0, 0.3333, 0.3535], ["H", 0.1667, 0.6667, 0.3309], ["H", 0.3333, 0.0, 0.3309], ["H", 0.1667, 0.1667, 0.3309], ["H", 0.3333, 0.5, 0.3309], ["H", 0.5, 0.8333, 0.3309], ["H", 0.5, 0.3333, 0.3309], ["H", 0.6667, 0.6667, 0.3309], ["H", 0.8333, 0.0, 0.3309], ["H", 0.6667, 0.1667, 0.3309], ["H", 0.8333, 0.5, 0.3309], ["H", 0.0, 0.8333, 0.3309], ["H", 0.0, 0.3333, 0.3309], ["Si", 0.9977, 0.5028, 0.0008], ["Si", 0.167, 0.8351, 0.9999], ["Si", 0.9947, 0.9959, 0.9981], ["Si", 0.1673, 0.3366, 0.998], ["Si", 0.3286, 0.6661, 0.9994], ["Si", 0.3335, 0.1729, 0.0001], ["Si", 0.5012, 0.5034, 0.0038], ["Si", 0.6607, 0.8316, 0.998], ["Si", 0.4991, 0.0024, 0.0011], ["Si", 0.6671, 0.3336, 0.0007], ["Si", 0.8304, 0.6645, 0.9992], ["Si", 0.8338, 0.1649, 0.9992], ["C", 0.166, 0.6677, 0.0134], ["C", 0.3331, 0.0041, 0.013], ["C", 0.1632, 0.1673, 0.0116], ["C", 0.3301, 0.5011, 0.0134], ["C", 0.4961, 0.8324, 0.0123], ["C", 0.4998, 0.3345, 0.0146], ["C", 0.6684, 0.6714, 0.0137], ["C", 0.8292, 0.9969, 0.0125], ["C", 0.6674, 0.1657, 0.0134], ["C", 0.8324, 0.5009, 0.0138], ["C", 0.9986, 0.8324, 0.0129], ["C", 0.0001, 0.3351, 0.0122], ["Si", 0.1666, 0.6667, 0.0533], ["Si", 0.3331, 0.0011, 0.0532], ["Si", 0.1657, 0.1668, 0.0525], ["Si", 0.3315, 0.4998, 0.0534], ["Si", 0.4995, 0.8329, 0.053], ["Si", 0.4999, 0.3329, 0.0538], ["Si", 0.6683, 0.6687, 0.0534], ["Si", 0.8321, 0.9986, 0.0526], ["Si", 0.6671, 0.1663, 0.0532], ["Si", 0.8332, 0.5004, 0.0534], ["Si", 0.9993, 0.8329, 0.0528], ["Si", 0.0003, 0.3334, 0.0527], ["C", 0.1667, 0.5, 0.0665], ["C", 0.3333, 0.8333, 0.0665], ["C", 0.1667, 1.0, 0.0665], ["C", 0.3333, 0.3333, 0.0665], ["C", 0.5, 0.6667, 0.0665], ["C", 0.5, 0.1667, 0.0665], ["C", 0.6667, 0.5, 0.0665], ["C", 0.8333, 0.8333, 0.0665], ["C", 0.6667, 1.0, 0.0665], ["C", 0.8333, 0.3333, 0.0665], ["C", 0.0, 0.6667, 0.0665], ["C", 0.0, 0.1667, 0.0665], ["Si", 0.1667, 0.5, 0.1066], ["Si", 0.3333, 0.8333, 0.1066], ["Si", 0.1667, 1.0, 0.1066], ["Si", 0.3333, 0.3333, 0.1066], ["Si", 0.5, 0.6667, 0.1066], ["Si", 0.5, 0.1667, 0.1066], ["Si", 0.6667, 0.5, 0.1066], ["Si", 0.8333, 0.8333, 0.1066], ["Si", 0.6667, 1.0, 0.1066], ["Si", 0.8333, 0.3333, 0.1066], ["Si", 0.0, 0.6667, 0.1066], ["Si", 0.0, 0.1667, 0.1066], ["C", 0.1667, 0.6667, 0.1199], ["C", 0.3333, 0.0, 0.1199], ["C", 0.1667, 0.1667, 0.1199], ["C", 0.3333, 0.5, 0.1199], ["C", 0.5, 0.8333, 0.1199], ["C", 0.5, 0.3333, 0.1199], ["C", 0.6667, 0.6667, 0.1199], ["C", 0.8333, 0.0, 0.1199], ["C", 0.6667, 0.1667, 0.1199], ["C", 0.8333, 0.5, 0.1199], ["C", 0.0, 0.8333, 0.1199], ["C", 0.0, 0.3333, 0.1199], ["Si", 0.1667, 0.6667, 0.1599], ["Si", 0.3333, 0.0, 0.1599], ["Si", 0.1667, 0.1667, 0.1599], ["Si", 0.3333, 0.5, 0.1599], ["Si", 0.5, 0.8333, 0.1599], ["Si", 0.5, 0.3333, 0.1599], ["Si", 0.6667, 0.6667, 0.1599], ["Si", 0.8333, 0.0, 0.1599], ["Si", 0.6667, 0.1667, 0.1599], ["Si", 0.8333, 0.5, 0.1599], ["Si", 0.0, 0.8333, 0.1599], ["Si", 0.0, 0.3333, 0.1599], ["C", 1.0, 0.5, 0.1731], ["C", 0.1667, 0.8333, 0.1731], ["C", 0.0, 0.0, 0.1731], ["C", 0.1667, 0.3333, 0.1731], ["C", 0.3333, 0.6667, 0.1731], ["C", 0.3333, 0.1667, 0.1731], ["C", 0.5, 0.5, 0.1731], ["C", 0.6667, 0.8333, 0.1731], ["C", 0.5, 1.0, 0.1731], ["C", 0.6667, 0.3333, 0.1731], ["C", 0.8333, 0.6667, 0.1731], ["C", 0.8333, 0.1667, 0.1731], ["Si", 1.0, 0.5, 0.2132], ["Si", 0.1667, 0.8333, 0.2132], ["Si", 0.0, 0.0, 0.2132], ["Si", 0.1667, 0.3333, 0.2132], ["Si", 0.3333, 0.6667, 0.2132], ["Si", 0.3333, 0.1667, 0.2132], ["Si", 0.5, 0.5, 0.2132], ["Si", 0.6667, 0.8333, 0.2132], ["Si", 0.5, 1.0, 0.2132], ["Si", 0.6667, 0.3333, 0.2132], ["Si", 0.8333, 0.6667, 0.2132], ["Si", 0.8333, 0.1667, 0.2132], ["C", 0.1667, 0.6667, 0.2265], ["C", 0.3333, 0.0, 0.2265], ["C", 0.1667, 0.1667, 0.2265], ["C", 0.3333, 0.5, 0.2265], ["C", 0.5, 0.8333, 0.2265], ["C", 0.5, 0.3333, 0.2265], ["C", 0.6667, 0.6667, 0.2265], ["C", 0.8333, 0.0, 0.2265], ["C", 0.6667, 0.1667, 0.2265], ["C", 0.8333, 0.5, 0.2265], ["C", 0.0, 0.8333, 0.2265], ["C", 0.0, 0.3333, 0.2265], ["H", 0.1667, 0.6667, 0.2492], ["H", 0.3333, 0.0, 0.2492], ["H", 0.1667, 0.1667, 0.2492], ["H", 0.3333, 0.5, 0.2492], ["H", 0.5, 0.8333, 0.2492], ["H", 0.5, 0.3333, 0.2492], ["H", 0.6667, 0.6667, 0.2492], ["H", 0.8333, 0.0, 0.2492], ["H", 0.6667, 0.1667, 0.2492], ["H", 0.8333, 0.5, 0.2492], ["H", 0.0, 0.8333, 0.2492], ["H", 0.0, 0.3333, 0.2492], ["O", 0.9357, 0.2679, 0.8705], ["Ga", 0.478, 0.8425, 0.945], ["O", 0.1698, 0.5221, 0.6609], ["Ga", 0.6706, 0.0466, 0.8326], ["Ga", 0.5255, 0.1056, 0.7103], ["O", 0.5041, 0.5176, 0.9699], ["O", 0.9878, 0.4068, 0.7916], ["O", 0.3628, 0.9683, 0.7338], ["N", 0.8093, 0.0033, 0.8513], ["N", 0.5089, 0.4853, 0.9189], ["Ga", 0.8173, 0.9292, 0.9395], ["Ga", 0.1824, 0.1638, 0.6328], ["O", 0.8304, 0.6843, 0.6138], ["O", 0.9746, 0.5236, 0.8552], ["Ga", 0.4959, 0.8302, 0.6377], ["Ga", 0.0769, 0.0518, 0.6952], ["Ga", 0.5812, 0.5578, 0.853], ["N", 0.5453, 0.2856, 0.719], ["Ga", 0.4967, 0.728, 0.6931], ["N", 0.4872, 0.1768, 0.9106], ["O", 0.7633, 0.7626, 0.9155], ["O", 0.6119, 0.9007, 0.6718], ["O", 0.1397, 0.5946, 0.9065], ["O", 0.8317, 0.1771, 0.6155], ["Ga", 0.5503, 0.2652, 0.8389], ["Ga", 0.5699, 0.3699, 0.8996], ["Ga", 0.8591, 0.682, 0.8953], ["N", 0.0943, 0.2109, 0.8107], ["O", 0.3566, 0.3337, 0.6618], ["O", 0.6638, 0.0705, 0.7299], ["Ga", 0.8367, 0.3363, 0.6294], ["Ga", 0.015, 0.8369, 0.7882], ["Ga", 0.9865, 0.1818, 0.8428], ["O", 0.9978, 0.5035, 0.6147], ["Ga", 0.1564, 0.6792, 0.6411], ["Ga", 0.5758, 0.4904, 0.7943], ["O", 0.1685, 0.8356, 0.9657], ["Ga", 0.8166, 0.4818, 0.946], ["O", 0.5137, 0.4995, 0.6139], ["O", 0.0121, 0.6932, 0.8097], ["O", 0.4378, 0.115, 0.6746], ["Al", 0.7277, 0.7487, 0.7471], ["Ga", 0.6915, 0.4418, 0.7359], ["O", 0.4966, 0.9846, 0.6155], ["Ga", 0.8643, 0.1456, 0.722], ["O", 0.1211, 0.674, 0.7448], ["O", 0.0993, 0.9082, 0.7155], ["Ga", 0.157, 0.2978, 0.7369], ["N", 0.1621, 0.8364, 0.6182], ["O", 0.9839, 0.3494, 0.9217], ["O", 0.3508, 0.1968, 0.9649], ["N", 0.6978, 0.4045, 0.8113], ["O", 0.9216, 0.9179, 0.8068], ["O", 0.836, 0.5733, 0.7098], ["O", 0.2087, 0.4509, 0.7609], ["Al", 0.5329, 0.0525, 0.8956], ["O", 0.4938, 0.8837, 0.8245], ["Ga", 0.3074, 0.4866, 0.6407], ["N", 0.2355, 0.1913, 0.7193], ["Al", 0.828, 0.5414, 0.6727], ["Ga", 0.0317, 0.47, 0.753], ["O", 0.6598, 0.493, 0.6577], ["Ga", 0.1486, 0.6553, 0.8361], ["N", 0.5922, 0.6607, 0.8178], ["Ga", 0.4026, 0.2657, 0.6938], ["O", 0.8199, 0.7972, 0.66], ["O", 0.3314, 0.6583, 0.615], ["N", 0.6696, 0.3289, 0.9652], ["Ga", 0.4407, 0.7084, 0.8082], ["O", 0.4797, 0.6336, 0.6582], ["Al", 0.2372, 0.0342, 0.7389], ["N", 0.6371, 0.8159, 0.9595], ["O", 0.9977, 0.514, 0.9655], ["N", 0.1769, 0.3506, 0.9593], ["O", 0.6329, 0.559, 0.7568], ["O", 0.3728, 0.1142, 0.8208], ["Ga", 0.9015, 0.0657, 0.7869], ["O", 0.4366, 0.8108, 0.7705], ["Ga", 0.0124, 0.8299, 0.9486], ["O", 0.3828, 0.3576, 0.7918], ["O", 0.6701, 0.3325, 0.6145], ["Ga", 0.8531, 0.5653, 0.8335], ["Ga", 0.9954, 0.8365, 0.6381], ["Ga", 0.257, 0.173, 0.8031], ["Al", 0.9626, 0.4443, 0.8915], ["Ga", 0.1429, 0.5127, 0.9423], ["N", 0.81, 0.4851, 0.9052], ["N", 0.2219, 0.8215, 0.8582], ["O", 0.7315, 0.8904, 0.7668], ["N", 0.2573, 0.58, 0.8207], ["O", 0.1336, 0.0185, 0.6605], ["N", 0.8234, 0.6573, 0.9619], ["Ga", 0.2073, 0.7872, 0.8973], ["Ga", 0.364, 0.3728, 0.9456], ["O", 0.9397, 0.0809, 0.9141], ["N", 0.0137, 0.3511, 0.7198], ["N", 0.5002, 0.3707, 0.8622], ["N", 0.9153, 0.0707, 0.6916], ["O", 0.352, 0.6884, 0.7154], ["Ga", 0.6648, 0.659, 0.6372], ["Ga", 0.7839, 0.8248, 0.8351], ["O", 0.9019, 0.7662, 0.7555], ["O", 0.0126, 0.0004, 0.6143], ["O", 0.9805, 0.1397, 0.7524], ["O", 0.8173, 0.4033, 0.7556], ["Al", 0.6399, 0.636, 0.9432], ["Al", 0.9961, 0.2157, 0.9415], ["Ga", 0.1696, 0.4123, 0.7998], ["O", 0.6733, 0.0282, 0.9069], ["O", 0.495, 0.0029, 0.9657], ["Al", 0.7705, 0.897, 0.6819], ["O", 0.8518, 0.3826, 0.6676], ["N", 0.9857, 0.984, 0.9618], ["O", 0.3358, 0.8249, 0.6575], ["Al", 0.3191, 0.7809, 0.7412], ["O", 0.1795, 0.0123, 0.7751], ["O", 0.398, 0.8743, 0.9119], ["Ga", 0.5077, 0.3408, 0.6355], ["Ga", 0.6172, 0.9766, 0.7669], ["Ga", 0.3425, 0.9937, 0.6401], ["O", 0.6398, 0.8071, 0.6153], ["Ga", 0.9943, 0.7228, 0.7268], ["Al", 0.7974, 0.3261, 0.7899], ["Ga", 0.3818, 0.964, 0.8412], ["O", 0.0481, 0.8067, 0.9103], ["O", 0.9998, 0.6801, 0.662], ["O", 0.6775, 0.7677, 0.7117], ["N", 0.7435, 0.1239, 0.7945], ["Al", 0.8291, 0.092, 0.8882], ["Ga", 0.025, 0.4125, 0.6839], ["N", 0.7947, 0.6787, 0.8567], ["N", 0.1857, 0.3286, 0.618], ["Ga", 0.5095, 0.177, 0.9485], ["N", 0.3552, 0.1636, 0.618], ["O", 0.3209, 0.67, 0.9632], ["O", 0.8497, 0.1562, 0.9651], ["N", 0.5705, 0.1117, 0.8564]]}, "definitions": "The barrier for holes is the channel's valence edge less the insulator's, and that for electrons is the insulator's conduction edge less the channel's. By our own rule, the glass's valence edge passes over one filled level for every 20 anions, which in oxides usually puts it 0.2 to 0.7 eV under the highest, and with nitrogen can put it further. Its conduction edge passes over up to as many empty levels that are spread over fewer than ten atoms.", "run_times": ["r²SCAN and HSE06 on the channel's crystal (8 atoms): 8 s on 16 vCPUs (Intel Xeon).", "melt, quench and vibrations of the glass with PET-MAD, 6 runs (129 atoms): 1,604 to 1,886 s each on 4 vCPUs (Intel Xeon).", "r²SCAN relaxation of the glass in the DFT code, 6 runs (129 atoms): 150 to 509 s each on 16 vCPUs (Intel Xeon).", "levels of the glass in the DFT code, once with HSE06 and twice with dielectric-dependent PBE0, 6 runs (129 atoms): 658 to 970 s each on 16 vCPUs (Intel Xeon).", "melt and quench of the insulator on the channel with PET-MAD, 10 runs (305 atoms): 667 to 1,533 s each on 16 vCPUs (AMD EPYC, Intel Xeon).", "r²SCAN relaxation of the stack in the DFT code, 10 runs (401 atoms): 176 to 958 s each on 16 vCPUs (Intel Xeon)."]}